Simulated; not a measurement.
{"step": "Al(acac)(CH3)* → Al(acac)* + CH3*", "abbreviations": {"acac": "acetylacetonate, C5H7O2"}, "face": "Mo(321)", "about": "Part of a network of reactions for the thermal atomic layer deposition of Mo on itself. The slab was cut from the crystal at rev-vdW-DF2's lattice (a = 3.149 Å), and is 8.2 Å thick, with its lowest 45% of atoms held. It has narrow (110) terraces, between close-packed steps. In rev-vdW-DF2's tests of this slab with Cl, CO and an adatom, a finer k-mesh than the energies' moved an energy of adsorption by up to 0.02 eV (0.9%), a wider cell (where the site was the same) by 0.010 eV (0.5%), and more held layers by 0.007 eV (0.4%), where the percentages are of those energies' mean size.", "method": "Plane-wave PAW DFT in our DFT code. rev-vdW-DF2 made the structures and vibrations, from starts that learned potentials proposed, and r²SCAN+rVV10, optB88-vdW and RPBE are single points on those structures. optB88-vdW is close kin to rev-vdW-DF2, so their agreement shows little, and RPBE has no dispersion, so it binds large fragments too weakly. A star marks what is adsorbed. Each fragment is alone in its cell on a clean face, where a film that grows is crowded and rough. Energies are electronic, with no zero-point energy unless they say so. The slab is Mo66, with its lowest 30 atoms held, in a cell of 1.11 nm² by 25 Å, with a dipole correction. Its k-mesh is 2×2 shifted for structures and 3×3 for energies, which are extrapolated from a Gaussian smearing of 0.2 eV. Each energy had a search for lower electronic states. rev-vdW-DF2's also tested for a magnet, and the other methods have spin only where it found one. Wavenumbers are with the slab held still, so by the reduced mass the stretch of a bond to one of its atoms is too low, by up to about half where that atom is much the lighter. Reactants and products are each at their lowest found, and apart, from runs that aren't among those timed here. Atoms count as bonded within 1.22 times the sum of their covalent radii plus 0.1 Å, and hollows of different stacking aren't told apart.", "search": "The learned potential PET-MAD began 18 scans and 40 guesses with the bonds half made, and refined the lowest, which it also tried at 24 other places. Another learned potential climbed from 32 copies of the lowest tops. DFT tried 3 of the lowest paths, and a lower one may exist. Moves between sites and conformers are taken to be faster than the step. One calculator jumped between all these structures, which is the likely cause of any warning on its trajectory's energy.", "known_errors": ["Against 15 barriers of small molecules on Ru, Rh, Ir and NiAl, derived from measurements (three are those of functionals that match molecular beams, one of them RPBE), the mean absolute error was 0.41 eV (46% of the mean size) in rev-vdW-DF2, 0.50 (55%) in r²SCAN+rVV10, 0.35 (39%) in optB88-vdW and 0.16 (18%) in RPBE. On average rev-vdW-DF2 put the 7 from the gas 0.56 eV (77%) too low, the 5 splittings on the surface 0.29 eV (31%) too low and the 3 recombinations 0.28 eV (22%) too high. In rev-vdW-DF2, 29 differences between them of over 0.2 eV (0.87 on average) were 58% off, and 86% had the right sign. So rev-vdW-DF2 missed our pass mark (0.2 eV and 25%, with differences under 50% off and 85% right in sign). RPBE met it. Trends between faces are barely tested. No measured case had a halogen, a precursor or a large ligand, or was on Mo or a silicide.", "In all 26 whole reactions that were checked against tabulated enthalpies (of metal halides, carbonyls and RuO₄), all four methods put the way from the gaseous precursor to the film too far uphill, by a mean 1.6 to 1.9 eV a molecule (47% to 57% of the mean size). Their spread doesn't show this error, and how it's shared among the steps is unknown.", "A random 162 steps were searched again on PET-MAD alone, about three times as hard and from another seed. In rev-vdW-DF2 its top was over 0.1 eV lower (about 14% of a typical barrier) in 24, and that much higher in 11. Only 10 of the lower ones were converged saddles that lead to the products, and those were at most 0.5 eV lower.", "As a test of the program alone, VASP made r²SCAN+rVV10 single points on the same structures for 1099 steps of smaller fragments without spin. Its barriers differed from our DFT code's by a mean 0.004 eV (0.6% of their mean size), and by at most 0.03."], "outcome": "The top is a saddle that was converged on DFT's forces, with a negative curvature along its mode. DFT relaxations from its two sides gave the structures before and after it. Those could stop at 0.05 eV/Å, so either may be a shelf and no true minimum.", "top_above_the_reactants_eV": {"rev-vdW-DF2": 0.2, "r²SCAN+rVV10": 0.18, "optB88-vdW": 0.28, "RPBE": 0.24, "range": "0.10 eV, 44% of their mean size (0.10 eV without RPBE)"}, "reaction_energy_eV": {"rev-vdW-DF2": -0.58, "r²SCAN+rVV10": -0.64, "optB88-vdW": -0.51, "RPBE": -0.68, "range": "0.17 eV, 28% of their mean size (0.13 eV without RPBE)", "signs": "agree"}, "rates": {"about": "By transition-state theory, at kT/h over the highest in free energy of the top and the two sides, with no tunnelling, diffusion or count of equivalent paths. Where two fragments meet, a constant is per site, and is to be multiplied by both coverages. The adsorbate's atoms vibrate harmonically on a rigid slab, with imaginary modes and those under 50 cm⁻¹ raised to that, which understates the entropy of what is loosely bound.", "°C": [200, 300, 400], "forward": {"rev-vdW-DF2_zero_point_change_to_the_top_eV": -0.03, "rev-vdW-DF2_prefactor_over_the_top_at_300_°C_per_s": "3.0e+12", "log10_rate_constant_per_s": {"rev-vdW-DF2": [10.6, 11.0, 11.2], "r²SCAN+rVV10": [10.8, 11.1, 11.4], "optB88-vdW": [9.8, 10.3, 10.6], "RPBE": [10.2, 10.6, 10.9], "range": [1.0, 0.8, 0.8], "range_without_RPBE": [1.0, 0.8, 0.8]}}, "backward": {"rev-vdW-DF2_zero_point_change_to_the_top_eV": -0.01, "rev-vdW-DF2_prefactor_over_the_top_at_300_°C_per_s": "1.9e+12", "log10_rate_constant_per_s": {"rev-vdW-DF2": [4.0, 5.5, 6.5], "r²SCAN+rVV10": [3.6, 5.1, 6.2], "optB88-vdW": [3.9, 5.4, 6.4], "RPBE": [2.5, 4.2, 5.4], "range": [1.5, 1.3, 1.1], "range_without_RPBE": [0.4, 0.4, 0.3]}}}, "in_rev-vdW-DF2": {"apart": {"Al(acac)(CH3)*": "Al to 4 Mo; C to 1 Mo (×2); C to 2 Mo; O to 1 Mo", "Al(acac)*": "Al to 6 Mo; C to 1 Mo; C to 2 Mo; O to 1 Mo", "CH3*": "C to 2 Mo"}, "along_the_path": {"before": {"eV_against_the_top_on_the_structures_mesh": -0.14, "parting_Al1–C2_Å": 2.03, "bonded": "Al to 6 Mo; C to 1 Mo (×2); C to 2 Mo; O to 1 Mo"}, "top": {"eV_against_the_top_on_the_structures_mesh": 0.0, "parting_Al1–C2_Å": 2.55, "bonded": "Al to 6 Mo; C to 2 Mo (×2); H to 1 Mo; C to 1 Mo; O to 1 Mo"}, "after": {"eV_against_the_top_on_the_structures_mesh": -0.41, "parting_Al1–C2_Å": 3.5, "bonded": "Al to 6 Mo; C to 3 Mo; H to 1 Mo; C to 1 Mo; C to 2 Mo; O to 1 Mo"}}, "at_the_top": {"bonds_to_the_slab_Å": {"Al1–Mo(s)": [2.59, 2.68, 2.9, 3.06, 3.11, 3.23], "C2–Mo(s)": [2.33, 2.59], "H5–Mo(s)": [2.07], "C12–Mo(s)": [2.34], "C14–Mo(s)": [2.36, 2.44], "O19–Mo(s)": [2.17]}, "own_bonds_Å": {"C2–H5": 1.15, "C6–C10": 1.49, "Al1–O11": 1.84, "C10–O11": 1.31, "C10–C12": 1.4, "C12–C14": 1.47, "C14–C15": 1.51, "Al1–O19": 1.87, "C14–O19": 1.43}, "bader_charge_e": -0.58, "bader_charges_e": {"Al1": 1.74, "C2": -0.49, "C6": 0.01, "C10": 0.67, "O11": -1.32, "C12": -0.21, "C14": 0.18, "C15": 0.03, "O19": -1.24}, "work_function_eV": {"clean": 4.45, "with_it": 3.79}, "d_band_centre_of_the_bonded_atoms_when_clean_eV": -0.19, "largest_move_of_a_slab_atom_Å": 0.13, "wavenumbers_cm-1": "33i 76 87 105 113 144 155 165 167 185 218 236 269 275 327 358 366 379 398 452 505 569 601 612 665 727 746 786 899 962 992 999 1014 1072 1177 1209 1232 1329 1337 1351 1365 1400 1407 1413 1423 1424 1480 2439 2855 2894 2897 2903 2955 2973 3016 3021 3055", "structure_Å": "Al1 0.00 0.00 0.96; C2 2.21 1.09 1.63; H3 1.45 1.02 2.43; H4 3.03 0.43 1.97; H5 2.58 2.14 1.89; C6 -2.85 2.13 2.89; H7 -3.88 1.88 3.15; H8 -2.85 2.89 2.09; H9 -2.35 2.57 3.77; C10 -2.07 0.94 2.43; O11 -0.82 1.18 2.11; C12 -2.64 -0.34 2.38; H13 -3.63 -0.46 2.83; C14 -1.92 -1.60 2.10; C15 -2.31 -2.78 2.95; H16 -1.87 -3.72 2.57; H17 -3.40 -2.91 2.96; H18 -1.96 -2.64 3.99; O19 -0.50 -1.51 1.94; Mo(s) 0.95 -1.78 -1.41; Mo(s) -1.11 0.07 -1.48; Mo(s) -0.14 2.53 -0.75; Mo(s) 1.93 0.64 -0.65; Mo(s) -3.02 -0.72 0.10; Mo(s) -1.06 -2.57 0.13; Mo(s) 2.81 3.06 0.05"}}, "run_times": ["a search for a fragment's poses with the learned potential PET-MAD (85 atoms): 656 s on 16 vCPUs (AMD EPYC).", "a search for a step's saddles with the learned potential PET-MAD (85 atoms): 901 s on 16 vCPUs (AMD EPYC).", "rev-vdW-DF2 search for a saddle and its ends in our DFT code, with the learned potential PET-MAD choosing the steps (85 atoms): 2,643 s on 16 vCPUs (Intel Xeon).", "rev-vdW-DF2 relaxation of a slab in our DFT code (66 atoms): 29 s on 16 vCPUs (AMD EPYC).", "rev-vdW-DF2 single point on a slab in our DFT code, with a search for lower electronic states, 3 runs (66 to 85 atoms): 16 to 727 s each on 16 vCPUs (AMD EPYC, Intel Xeon).", "r²SCAN+rVV10 single point on a slab in our DFT code, with a search for lower electronic states, 2 runs (66 to 85 atoms): 117 to 189 s each on 16 vCPUs (AMD EPYC).", "optB88-vdW single point on a slab in our DFT code, with a search for lower electronic states, 2 runs (66 to 85 atoms): 36 to 90 s each on 16 vCPUs (AMD EPYC).", "RPBE single point on a slab in our DFT code, with a search for lower electronic states, 2 runs (66 to 85 atoms): 34 to 50 s each on 16 vCPUs (AMD EPYC).", "searches for saddles and their ends with a learned potential, and not DFT (85 atoms): 28 s on one shared H100.", "rev-vdW-DF2 force constants of an adsorbate by finite differences in our DFT code, 4 runs (85 atoms): 414 to 1,454 s each on 16 vCPUs (AMD EPYC, Intel Xeon)."]}